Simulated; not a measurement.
{"formula": "RaAgAmSe3", "space_group": "Cmcm", "property": "magnetic ground state among collinear orders", "method": {"name": "r²SCAN+rVV10", "program": "dft", "known_error": "On compounds of Ce, Yb and the actinides in our tests, it told rightly whether a magnet has a net moment or is an antiferromagnet in 29 of 41, and gave moments to 30 of 43 that have no magnetic order."}, "notes": ["The moments are spins alone, and a site's is that within a sphere whose radius is about 0.4 of its atom's shortest bond.", "A label such as Se1 counts that element's sites, in the structure's order.", "The values with spin–orbit coupling rest on a further run, with no atom moved and the spins started along c. All the others leave it out.", "The polarisation is averaged over about 0.1 eV.", "Nearly all the compounds of Am and Ra from which the hull is built are copies of like elements' compounds, so a missing competing phase is likelier than usual.", "A partly filled 5f shell has several states in r²SCAN, and a calculation can end in one that is up to 0.1 eV per atom above the lowest, with another gap and another ranking of the magnetic orders. In our tests against measurement, r²SCAN bound trivalent americium too weakly, by about 0.8 eV for each Am atom, and tetravalent by 0.4. So it can make americium divalent where it really isn't.", "The moments on americium are the spins alone, without the orbital moment. In trivalent americium, the usual kind, the orbital moment cancels the spin, so americium may really have no moment.", "r²SCAN+rVV10 can give a metal moments that are too large, or that the real one lacks, and can choose the wrong order."], "caution": "Some of these results are doubtful; see the notes after them.", "structure": {"cell": {"a": 4.36, "b": 14.369, "c": 10.829}, "sites": [["Ag", "4c", 0, 0.4683, 0.25], ["Ra", "4c", 0, 0.7489, 0.25], ["Am", "4a", 0, 0, 0], ["Se", "4c", 0, 0.0751, 0.25], ["Se", "8f", 0, 0.3647, 0.0498]], "relaxed_in": "r²SCAN+rVV10", "starting_structure": "a guess, made by putting other elements into another crystal's structure, with its cell estimated from like compounds, by learned potentials and a fit to DFT's volumes"}, "values": {"magnetic_order": "ferromagnetic", "kind_of_order_is_decided_in_this_method": true, "net_moment_μB_per_formula_unit": 6.0, "magnetisation_T": 0.41, "site_moments_μB": {"Am": 6.03, "Se1": -0.08, "Se2": -0.09}, "spin_polarisation_at_fermi_level_percent": 100, "whole_band_gap_of_the_insulating_spin_eV": 2.35, "with_spin_orbit": {"sizes_of_spin_moments_μB": {"Am": 5.81}, "net_spin_moment_μB_per_formula_unit": 5.86}, "without_it_on_the_same_k_points": {"sizes_of_spin_moments_μB": {"Am": 6.03}, "net_spin_moment_μB_per_formula_unit": 6.0}, "list_of_orders": [{"order": "parallel spins", "energy_meV_per_magnetic_atom": 0}, {"order": "spins opposed in none of the Am–Am pairs at 4.36 Å, none at 5.41 Å and all at 7.51 Å", "energy_meV_per_magnetic_atom": 6.7}, {"order": "spins opposed in none of the Am–Am pairs at 4.36 Å, half at 5.41 Å and none at 7.51 Å", "energy_meV_per_magnetic_atom": 15.2}, {"order": "spins opposed in none of the Am–Am pairs at 4.36 Å, half at 5.41 Å and all at 7.51 Å", "energy_meV_per_magnetic_atom": 23}, {"order": "spins opposed in all of the Am–Am pairs at 4.36 Å, none at 5.41 Å and half at 7.51 Å", "energy_meV_per_magnetic_atom": 43}]}, "ground_state": {"method": "r²SCAN+rVV10", "program": "dft", "energy_above_hull_meV_per_atom": 0}, "notes_on_the_results": {"notes": ["By their coarse meshes of k-points, the list's energies can be several meV off.", "This is the lowest state found from ten collinear starts. The list's distances and energies, per Am, are from rougher runs with fewer k-points, on the structure relaxed from parallel spins. With the full k-points, and relaxed only where that promised a gain, the best other state lies 6.4 meV per Am higher. The list leaves out further states, from +38 up.", "It is a half-metal, with its gap in the minority spin. r²SCAN puts the filled 5f levels of americium too high and the empty ones too low, which can close a gap, and then makes its magnetic order and spin polarisation unreliable."]}}